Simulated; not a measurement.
{"material": "Cr₃Ga on β-Ga₂O₃(001)", "family": "contacts to zinc oxide and gallium oxide", "design": {"semiconductor": "beta-Ga2O3", "face": "(001)", "contact": "Cr3Ga"}, "name": "Cr₃Ga on β-Ga₂O₃(001)", "semiconductor": "beta-Ga2O3", "semiconductor_face": "(001)", "contact": "Cr3Ga", "contact_structure": "relaxed from COD 1524415", "contact_space_group": "Pm-3n", "spin": "none, so any magnetic order is left out", "terminating_element": null, "segregated_element": null, "method": "Periodic cells of alternating semiconductor and contact, each with two interfaces and its own orientation of the contact, which takes the strain. The learned potential PET-MAD chose each cell's endings and arrangement. The DFT code then relaxed all but the semiconductor's middle in r²SCAN (PAW, 480 eV). A barrier joins r²SCAN's Fermi level to the bulk's HSE06 band edges through the electrostatic potential in that middle. It and the interface energy are means of the cell's two interfaces. The interface energy is against the bulk semiconductor and the strained contact, whose strain energy is the learned potential's, at the chemical potentials given, which are in the middle of any range that is left free, and against the pure element for any added atoms. That with no reservoir has each cell at the potentials that favour it least, of those that the two crystals allow. A relaxation has settled once its forces are under 0.12 eV/Å and the next step promises under 0.03 eV, or once they are under 0.35 eV/Å and two steps have gained under 0.03 eV.", "check_against_measurements": {"summary": "This method failed its comparison with measurements on such contacts. Against published electron barriers of 28 contacts on ZnO and β-Ga₂O₃, it was 0.57 eV off (root mean square), and 0.28 eV too low on average. The difference between two contacts was 0.75 eV off, which is worse than the 0.25 eV of predicting none, as it makes barriers vary with the metal far more than measured ones do. Compounds and interface energies are unchecked. That comparison came before the search was made to favour stoichiometric faces, and a rerun of most of its cases was still worse than predicting none. The calculated gaps of ZnO and β-Ga₂O₃ are only 2.50 and 4.19 eV, against a measured 3.35 (as quoted in Allen's thesis, University of Canterbury, 2008) and 4.88 (as quoted by Mock et al., Physical Review B 96, 245205, 2017), so hole barriers are probably too low. So these values are this method's, and aren't known to be a real contact's.", "properties": {}}, "notes": ["with one cell, the barrier is that of the arrangement found, and another search could give a different one", "every interface is clean and at 0 K; the search lets the outer 3 to 4 Å of each crystal mix, which for a reactive metal can take up most or all of the contact, as that may be only 11 Å thick", "the search is short and can miss the lowest arrangement, and the barriers have no image lowering or band bending", "the k-mesh is shifted to leave out the zone's centre, so states at a band's very edge aren't sampled; a negative barrier means that the Fermi level lies in the band, and its size is rough", "in choosing the cells, any more or less O than a stoichiometric face has was priced at whichever end of the semiconductor's range of chemical potentials favours it least"], "caution": "Some of these results are doubtful; see the notes after them.", "electron_barrier_eV": 0.82, "hole_barrier_eV": 3.37, "hse06_band_gap_eV": 4.19, "interface_energy_J_per_m2": 2.06, "interface_energy_with_no_reservoir_J_per_m2": 2.08, "values_are": "means over the cells", "cells_without_a_result": 0, "barrier_standard_error_eV": 0.27, "barrier_standard_error_is": "from the 0.27 eV by which such a contact's cells usually scatter", "chemical_potentials_against_the_elements_eV": {"Ga": -0.1, "O": -3.41, "Cr": -0.03}, "cells": [{"contact_face": "(110)", "contact_strains_percent": [0.1, -4.8], "area_angstrom2": 55.9, "formula": "Cr44Ga64O72", "electron_barrier_eV": 0.82, "hole_barrier_eV": 3.37, "interface_energy_J_per_m2": 2.06, "k_mesh": [4, 4, 1], "largest_force_eV_per_angstrom": 0.101, "relaxation_settled": true, "thickest_mixed_layer_angstrom": 0.0, "contact_atoms": 60, "contact_atoms_over_3.6_angstrom_from_the_semiconductors": 44, "structure_from_the_learned_potential": {"lattice_angstrom": [[4.557, 6.128, 0.0], [-4.557, 6.128, 0.0], [1.517, -1.668, 35.791]], "species": ["Cr", "Cr", "Cr", "Cr", "Cr", "Cr", "Cr", "Cr", "Cr", "Cr", "Cr", "Cr", "Ga", "Ga", "Ga", "Ga", "Cr", "Cr", "Cr", "Cr", "O", "O", "O", "Ga", "Ga", "Ga", "O", "O", "O", "Ga", "Ga", "Ga", "O", "O", "O", "O", "O", "O", "Ga", "Ga", "Ga", "O", "O", "O", "Ga", "Ga", "Ga", "O", "O", "O", "O", "O", "O", "Ga", "Ga", "Ga", "O", "O", "O", "Ga", "Ga", "Ga", "O", "O", "O", "O", "O", "O", "Ga", "Ga", "Ga", "O", "O", "O", "Ga", "Ga", "Ga", "O", "O", "O", "O", "O", "O", "Ga", "Ga", "Ga", "O", "O", "O", "Ga", "Ga", "Ga", "O", "O", "O", "O", "O", "O", "Ga", "Ga", "Ga", "O", "O", "O", "Ga", "Ga", "Ga", "O", "O", "O", "O", "O", "O", "Ga", "Ga", "Ga", "O", "O", "O", "Ga", "Ga", "Ga", "O", "O", "O", "O", "O", "O", "Ga", "Ga", "Ga", "O", "O", "O", "Ga", "Ga", "Ga", "O", "O", "O", "Cr", "Cr", "Cr", "Cr", "Ga", "Ga", "Ga", "Ga", "Cr", "Cr", "Cr", "Cr", "Cr", "Cr", "Cr", "Cr", "Cr", "Cr", "Cr", "Cr", "Ga", "Ga", "Ga", "Ga", "Cr", "Cr", "Cr", "Cr", "Cr", "Cr", "Cr", "Cr", "Cr", "Cr", "Cr", "Cr", "Ga", "Ga", "Ga", "Ga"], "cartesian_positions_angstrom": [[-0.761, 7.857, -15.453], [-0.751, 1.73, -15.454], [1.523, 9.46, -15.4], [1.523, 3.335, -15.39], [0.395, 11.685, -14.596], [-1.906, 5.557, -14.596], [2.646, 5.566, -14.57], [0.399, 5.567, -14.57], [-3.037, 7.78, -13.869], [1.52, 7.735, -13.817], [-0.757, 3.437, -13.814], [-0.752, 9.566, -13.809], [-0.779, 7.286, -12.946], [-0.74, 1.159, -12.947], [1.525, 9.984, -12.769], [1.521, 3.886, -12.752], [-3.039, 6.209, -12.321], [-0.761, 11.108, -12.26], [-0.745, 4.978, -12.261], [1.523, 6.293, -12.191], [2.942, 6.134, -10.77], [0.092, 6.142, -10.77], [-3.038, 6.424, -10.578], [-1.511, 3.447, -10.308], [-0.007, 9.575, -10.309], [1.518, 3.349, -10.218], [1.52, 8.484, -9.989], [-0.041, 2.354, -9.89], [-1.479, 8.484, -9.891], [-1.495, 6.627, -9.422], [-0.025, 0.498, -9.422], [1.518, 6.601, -9.412], [-1.522, 4.722, -8.854], [0.0, 10.85, -8.854], [1.517, 4.661, -8.84], [3.022, 6.757, -8.128], [0.014, 6.758, -8.126], [-3.038, 6.762, -8.069], [-3.039, 4.848, -7.433], [-0.003, 4.813, -7.428], [3.038, 4.813, -7.428], [1.519, 9.058, -7.164], [-0.003, 2.92, -7.123], [-1.518, 9.048, -7.123], [3.031, 8.092, -6.788], [0.006, 8.092, -6.787], [-3.039, 8.084, -6.766], [-1.514, 5.195, -6.278], [-0.007, 11.322, -6.278], [1.518, 5.199, -6.282], [3.035, 7.605, -5.037], [0.002, 7.605, -5.036], [-3.039, 7.599, -5.018], [-1.519, 4.751, -4.484], [0.0, 10.878, -4.484], [1.519, 4.751, -4.484], [-1.519, 9.885, -4.196], [0.0, 3.757, -4.196], [1.519, 9.885, -4.196], [-1.519, 7.976, -3.866], [0.0, 1.848, -3.866], [1.519, 7.976, -3.866], [-1.519, 6.085, -3.178], [0.0, 12.213, -3.178], [1.519, 6.085, -3.178], [3.038, 8.141, -2.462], [0.0, 8.141, -2.462], [-3.038, 8.141, -2.462], [3.038, 6.251, -1.775], [0.0, 6.251, -1.775], [-3.038, 6.251, -1.775], [3.038, 4.341, -1.445], [0.0, 4.341, -1.445], [-3.038, 4.341, -1.445], [-1.519, 3.348, -1.156], [0.0, 9.476, -1.156], [1.519, 3.348, -1.156], [-1.519, 6.604, -0.616], [0.0, 0.476, -0.616], [1.519, 6.604, -0.616], [-1.519, 2.88, 0.616], [0.0, 9.008, 0.616], [1.519, 2.88, 0.616], [-1.519, 6.136, 1.156], [0.0, 0.008, 1.156], [1.519, 6.136, 1.156], [3.038, 5.143, 1.445], [0.0, 5.143, 1.445], [-3.038, 5.143, 1.445], [-1.519, 9.361, 1.775], [0.0, 3.233, 1.775], [1.519, 9.361, 1.775], [-1.519, 7.471, 2.462], [0.0, 1.343, 2.462], [1.519, 7.471, 2.462], [-1.519, 3.399, 3.178], [0.0, 9.527, 3.178], [1.519, 3.399, 3.178], [3.038, 7.636, 3.866], [0.0, 7.636, 3.866], [-3.038, 7.636, 3.866], [3.038, 5.727, 4.196], [0.0, 5.727, 4.196], [-3.038, 5.727, 4.196], [-1.519, 4.734, 4.484], [0.0, 10.861, 4.484], [1.519, 4.734, 4.484], [-1.519, 8.013, 5.019], [-0.002, 1.88, 5.037], [1.522, 8.008, 5.037], [-1.52, 4.286, 6.283], [0.007, 10.418, 6.278], [1.513, 4.289, 6.277], [-1.517, 7.528, 6.767], [-0.005, 1.393, 6.788], [1.527, 7.52, 6.788], [-3.039, 6.564, 7.122], [0.003, 6.564, 7.122], [3.04, 6.553, 7.16], [-3.039, 4.671, 7.43], [0.001, 4.67, 7.428], [3.038, 4.636, 7.431], [-1.518, 8.852, 8.069], [-0.015, 2.727, 8.126], [1.534, 8.854, 8.126], [-1.518, 4.822, 8.843], [-0.002, 10.891, 8.853], [1.521, 4.764, 8.85], [-1.519, 2.882, 9.413], [1.494, 2.859, 9.423], [0.025, 8.985, 9.422], [-3.073, 7.132, 9.893], [0.039, 7.13, 9.892], [3.04, 7.127, 9.977], [-1.517, 6.13, 10.22], [0.01, 12.169, 10.301], [1.514, 6.04, 10.301], [-1.517, 9.195, 10.579], [-0.088, 3.346, 10.772], [1.608, 9.471, 10.775], [-1.512, 3.216, 12.194], [0.749, 4.53, 12.255], [0.776, 10.656, 12.256], [-1.517, 9.43, 12.317], [-1.518, 5.625, 12.756], [3.039, 5.656, 12.765], [0.783, 2.223, 12.943], [0.743, 8.348, 12.944], [-3.802, 6.075, 13.812], [0.765, 6.073, 13.815], [3.042, 7.899, 13.812], [-1.517, 7.859, 13.866], [-2.642, 3.94, 14.567], [-0.395, 3.941, 14.567], [-0.389, 10.077, 14.594], [1.912, 3.949, 14.594], [-1.518, 6.174, 15.396], [3.04, 6.176, 15.402], [0.766, 1.648, 15.454], [0.755, 7.776, 15.455], [-1.518, 2.392, 16.254], [-1.518, 8.528, 16.274], [0.759, 5.445, 16.272], [-3.794, 5.446, 16.271], [-1.518, 4.718, 17.074], [3.039, 4.729, 17.084], [0.757, 3.115, 17.068], [0.763, 9.243, 17.069], [-0.383, 0.856, 17.895], [-0.382, 6.984, 17.895], [-2.653, 6.983, 17.895], [1.904, 6.983, 17.895], [0.764, 4.723, 18.723], [0.758, 10.85, 18.723], [-1.518, 3.11, 18.707], [-1.517, 9.249, 18.718], [3.04, 5.448, 19.536], [-1.518, 5.44, 19.517], [0.764, 2.393, 19.519], [0.759, 8.52, 19.521]]}, "structure_relaxed_in_r2scan": {"lattice_angstrom": [[4.557, 6.128, 0.0], [-4.557, 6.128, 0.0], [1.518, -1.689, 35.854]], "species": ["Cr", "Cr", "Cr", "Cr", "Cr", "Cr", "Cr", "Cr", "Cr", "Cr", "Cr", "Cr", "Ga", "Ga", "Ga", "Ga", "Cr", "Cr", "Cr", "Cr", "O", "O", "O", "Ga", "Ga", "Ga", "O", "O", "O", "Ga", "Ga", "Ga", "O", "O", "O", "O", "O", "O", "Ga", "Ga", "Ga", "O", "O", "O", "Ga", "Ga", "Ga", "O", "O", "O", "O", "O", "O", "Ga", "Ga", "Ga", "O", "O", "O", "Ga", "Ga", "Ga", "O", "O", "O", "O", "O", "O", "Ga", "Ga", "Ga", "O", "O", "O", "Ga", "Ga", "Ga", "O", "O", "O", "O", "O", "O", "Ga", "Ga", "Ga", "O", "O", "O", "Ga", "Ga", "Ga", "O", "O", "O", "O", "O", "O", "Ga", "Ga", "Ga", "O", "O", "O", "Ga", "Ga", "Ga", "O", "O", "O", "O", "O", "O", "Ga", "Ga", "Ga", "O", "O", "O", "Ga", "Ga", "Ga", "O", "O", "O", "O", "O", "O", "Ga", "Ga", "Ga", "O", "O", "O", "Ga", "Ga", "Ga", "O", "O", "O", "Cr", "Cr", "Cr", "Cr", "Ga", "Ga", "Ga", "Ga", "Cr", "Cr", "Cr", "Cr", "Cr", "Cr", "Cr", "Cr", "Cr", "Cr", "Cr", "Cr", "Ga", "Ga", "Ga", "Ga", "Cr", "Cr", "Cr", "Cr", "Cr", "Cr", "Cr", "Cr", "Cr", "Cr", "Cr", "Cr", "Ga", "Ga", "Ga", "Ga"], "cartesian_positions_angstrom": [[-0.769, 7.849, -15.481], [-0.748, 1.721, -15.481], [1.521, 9.461, -15.415], [1.521, 3.341, -15.414], [0.405, 11.694, -14.616], [-1.922, 5.566, -14.616], [2.64, 5.563, -14.545], [0.4, 5.564, -14.545], [-3.037, 7.801, -13.928], [1.52, 7.776, -13.845], [-0.773, 3.438, -13.848], [-0.743, 9.565, -13.847], [-0.78, 7.309, -12.992], [-0.737, 1.182, -12.992], [1.521, 9.993, -12.746], [1.521, 3.832, -12.746], [-3.038, 6.274, -12.401], [-0.795, 11.129, -12.237], [-0.72, 5.0, -12.237], [1.521, 6.302, -12.227], [2.912, 6.138, -10.742], [0.127, 6.139, -10.743], [-3.038, 6.395, -10.605], [-1.52, 3.457, -10.32], [0.001, 9.585, -10.32], [1.519, 3.347, -10.214], [1.519, 8.501, -9.94], [-0.048, 2.354, -9.879], [-1.471, 8.482, -9.879], [-1.5, 6.623, -9.439], [-0.019, 0.495, -9.439], [1.519, 6.614, -9.41], [-1.522, 4.725, -8.823], [0.003, 10.853, -8.822], [1.52, 4.651, -8.807], [3.02, 6.767, -8.113], [0.018, 6.768, -8.113], [-3.038, 6.779, -8.071], [-3.038, 4.866, -7.44], [-0.004, 4.829, -7.437], [3.043, 4.829, -7.436], [1.519, 9.08, -7.115], [-0.003, 2.938, -7.087], [-1.516, 9.066, -7.087], [3.032, 8.101, -6.793], [0.006, 8.101, -6.793], [-3.038, 8.097, -6.774], [-1.513, 5.205, -6.258], [-0.005, 11.333, -6.258], [1.519, 5.203, -6.266], [3.036, 7.622, -5.026], [0.002, 7.622, -5.026], [-3.038, 7.619, -5.011], [-1.519, 4.751, -4.484], [0.0, 10.878, -4.484], [1.519, 4.751, -4.484], [-1.519, 9.885, -4.196], [0.0, 3.757, -4.196], [1.519, 9.885, -4.196], [-1.519, 7.976, -3.866], [0.0, 1.848, -3.866], [1.519, 7.976, -3.866], [-1.519, 6.085, -3.178], [0.0, 12.213, -3.178], [1.519, 6.085, -3.178], [3.038, 8.141, -2.462], [0.0, 8.141, -2.462], [-3.038, 8.141, -2.462], [3.038, 6.251, -1.775], [0.0, 6.251, -1.775], [-3.038, 6.251, -1.775], [3.038, 4.341, -1.445], [0.0, 4.341, -1.445], [-3.038, 4.341, -1.445], [-1.519, 3.348, -1.156], [0.0, 9.476, -1.156], [1.519, 3.348, -1.156], [-1.519, 6.604, -0.616], [0.0, 0.476, -0.616], [1.519, 6.604, -0.616], [-1.519, 2.88, 0.616], [0.0, 9.008, 0.616], [1.519, 2.88, 0.616], [-1.519, 6.136, 1.156], [0.0, 0.008, 1.156], [1.519, 6.136, 1.156], [3.038, 5.143, 1.445], [0.0, 5.143, 1.445], [-3.038, 5.143, 1.445], [-1.519, 9.361, 1.775], [0.0, 3.233, 1.775], [1.519, 9.361, 1.775], [-1.519, 7.471, 2.462], [0.0, 1.343, 2.462], [1.519, 7.471, 2.462], [-1.519, 3.399, 3.178], [0.0, 9.527, 3.178], [1.519, 3.399, 3.178], [3.038, 7.636, 3.866], [0.0, 7.636, 3.866], [-3.038, 7.636, 3.866], [3.038, 5.727, 4.196], [0.0, 5.727, 4.196], [-3.038, 5.727, 4.196], [-1.519, 4.734, 4.484], [0.0, 10.861, 4.484], [1.519, 4.734, 4.484], [-1.519, 7.993, 5.01], [-0.002, 1.864, 5.025], [1.522, 7.991, 5.025], [-1.52, 4.282, 6.266], [0.006, 10.412, 6.26], [1.514, 4.281, 6.259], [-1.52, 7.518, 6.773], [-0.007, 1.387, 6.792], [1.526, 7.513, 6.792], [-3.043, 6.548, 7.085], [0.004, 6.55, 7.085], [3.039, 6.533, 7.112], [-3.042, 4.657, 7.436], [0.004, 4.659, 7.433], [3.038, 4.621, 7.439], [-1.52, 8.836, 8.07], [-0.017, 2.724, 8.112], [1.537, 8.847, 8.112], [-1.515, 4.832, 8.805], [-0.003, 10.889, 8.82], [1.518, 4.758, 8.819], [-1.519, 2.872, 9.41], [1.501, 2.862, 9.44], [0.019, 8.992, 9.439], [-3.085, 7.132, 9.88], [0.048, 7.132, 9.877], [3.038, 7.112, 9.94], [-1.518, 6.137, 10.211], [-0.001, 12.157, 10.318], [1.52, 6.027, 10.317], [-1.519, 9.218, 10.605], [-0.126, 3.347, 10.742], [1.645, 9.472, 10.743], [-1.518, 3.186, 12.227], [0.722, 4.488, 12.237], [0.798, 10.616, 12.237], [-1.518, 9.341, 12.401], [-1.519, 5.656, 12.746], [3.039, 5.622, 12.744], [0.781, 2.18, 12.991], [0.739, 8.307, 12.991], [-3.813, 6.051, 13.845], [0.776, 6.051, 13.845], [3.039, 7.839, 13.844], [-1.518, 7.815, 13.927], [-2.638, 3.925, 14.544], [-0.399, 3.925, 14.544], [-0.403, 10.05, 14.615], [1.924, 3.922, 14.615], [-1.518, 6.149, 15.413], [3.039, 6.156, 15.414], [0.771, 1.64, 15.48], [0.749, 7.768, 15.48], [-1.518, 2.372, 16.256], [-1.518, 8.507, 16.309], [0.758, 5.424, 16.287], [-3.795, 5.424, 16.287], [-1.518, 4.676, 17.097], [3.039, 4.7, 17.12], [0.751, 3.103, 17.106], [0.769, 9.23, 17.106], [-0.396, 0.836, 17.926], [-0.383, 6.964, 17.926], [-2.654, 6.964, 17.926], [1.916, 6.964, 17.926], [0.769, 4.699, 18.746], [0.751, 10.826, 18.746], [-1.518, 3.101, 18.733], [-1.518, 9.252, 18.756], [3.039, 5.429, 19.596], [-1.519, 5.422, 19.544], [0.762, 2.377, 19.565], [0.758, 8.504, 19.565]]}}], "notes_on_the_results": {"notes": ["the valence edge is the highest level on the k-mesh, without spin–orbit coupling, so the gap and the hole barrier may be a little over this method's converged values"]}, "run_times": ["structure search with the learned potential PET-MAD, 2 runs (180 to 266 atoms): 1,123 to 1,692 s each on 16 vCPUs (AMD EPYC).", "r²SCAN relaxation (180 atoms): 391 s on 16 vCPUs (AMD EPYC).", "r²SCAN single point (180 atoms): 819 s on 16 vCPUs (AMD EPYC)."]}